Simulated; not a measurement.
{"formula": "La2ZrN2Se2", "space_group": "I4/mmm", "property": "electronic permittivity and Born charges", "method": {"name": "HSE06 perturbation theory, with the ions held, on the structure from r²SCAN", "program": "dft", "known_error": "In our tests of HSE06 on 19 crystals without moments, the electronic permittivity was typically 2% from the measured one, and at worst 35% too low."}, "notes": ["The indices and the reflectance, at normal incidence, hold well below the gap and above the vibrations, and the polarisability is by Clausius and Mossotti's relation. A single permittivity is a mean over directions, and the single index and the reflectance follow from the mean electronic permittivity. The principal indices are listed lowest first, and the birefringence is their spread.", "Tensors have x along a and y in the plane of a and b, and a Born tensor is that of the atom at its site's listed position, with a row for each direction of the field."], "caution": "Some of these results are doubtful; see the notes after them.", "structure": {"cell": {"a": 4.3, "c": 15.419}, "sites": [["La", "4e", 0, 0, 0.3863], ["Zr", "2a", 0, 0, 0], ["N", "4c", 0, 0.5, 0], ["Se", "4e", 0, 0, 0.1784]], "relaxed_in": "r²SCAN", "starting_structure": "a calculated one from the Alexandria database"}, "values": {"electronic_permittivity": 8.23, "refractive_index": 2.87, "principal_refractive_indices": [2.845, 2.881, 2.881], "birefringence": 0.036, "reflectance_below_the_gap": 0.233, "electronic_polarisability_Å3_per_formula_unit": 24.1, "electronic_permittivity_tensor": [[8.3, 0, 0], [0, 8.3, 0], [0, 0, 8.09]], "born_charges_e": [{"site": "La", "mean": 4.07, "tensor": [[4.07, 0, 0], [0, 4.07, 0], [0, 0, 4.08]]}, {"site": "Zr", "mean": 6.42, "tensor": [[7.2, 0, 0], [0, 7.2, 0], [0, 0, 4.86]]}, {"site": "N", "mean": -4.6, "tensor": [[-3.98, 0, 0], [0, -6.56, 0], [0, 0, -3.25]]}, {"site": "Se", "mean": -2.69, "tensor": [[-2.39, 0, 0], [0, -2.39, 0], [0, 0, -3.27]]}]}, "ground_state": {"method": "r²SCAN", "program": "dft", "energy_above_hull_meV_per_atom": 39, "magnetic_order": "none"}, "notes_on_the_results": {"notes": ["Those differ slightly, which adds to the error of any difference between the runs, and can by itself fail a check.", "The field's k-mesh was a little too coarse. So HSE06's response is corrected by two thirds of the change that r²SCAN shows from that mesh to a converged one, since HSE06's electronic permittivity changed by about that share in our tests. Uncorrected, the mean electronic permittivity is 8.09.", "Where the gap without exact exchange is narrow or closed, as it is here, HSE06's electronic permittivity can be far off.", "The structure's stability wasn't tested in HSE06. In r²SCAN a vibration at Γ is imaginary, at 150i cm⁻¹.", "The remaining notes are on the crystal's structure and ground state.", "At its size, the gap in r²SCAN is typically 20 to 40% too narrow, by our tests, and can be under half the real one."]}, "run_times": {"this_property": ["HSE06 single point (7 atoms, 75 k-points): 17 s on 16 vCPUs (Intel Xeon).", "HSE06 DFPT permittivity and Born charges with their ground state (7 atoms, 75 k-points): 10 min on 16 vCPUs (AMD EPYC).", "r²SCAN DFPT permittivity and Born charges with their ground state (7 atoms, 75 k-points): 2.0 min on 4 vCPUs (Intel Xeon).", "r²SCAN DFPT permittivity and Born charges with their ground state (7 atoms, 147 k-points, 10×10×10 k-mesh for the density and further k-points of its own for the field's response): 2.2 min on 4 vCPUs (Intel Xeon).", "Together these used 3.0 vCPU-hours."]}}